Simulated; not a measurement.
{"formula": "NbCrGe", "space_group": "P-62m", "property": "electron–phonon coupling and superconductivity", "method": {"name": "An attempt at harmonic phonons and their coupling to the electrons by linear response in r²SCAN, without spin–orbit coupling, and then at the isotropic Eliashberg equations, with an assumed μ* of 0.13, the conventional value (arXiv:cond-mat/9604124), which we take at the phonons' root mean square energy", "program": "dft", "known_error": "In our tests on 39 superconductors it gave 0.3 to 5.5 times the measured transition temperature, and typically 1.3 times, on 20 its λ was typically 1.5 times the value inferred from experiment, and a few metals that hardly superconduct, or don't, got transitions of up to 12 K."}, "notes": ["The remaining notes are on the crystal's structure and ground state.", "r²SCAN puts the magnetic metals Cr, Fe and Co too low in energy beside many of their compounds, so one that has been made can seem unstable, most of all where that element is among its competing phases.", "r²SCAN can give a metal moments that are too large, or that the real one lacks, and can choose the wrong order.", "r²SCAN's large moments on Cr made several metals' volumes over 5% too large in our tests."], "caution": "Some of these results are doubtful; see the notes after them.", "structure": {"cell": {"a": 6.617, "c": 3.686}, "sites": [["Nb", "3f", 0.4159, 0, 0], ["Cr", "3g", 0.7512, 0, 0.5], ["Ge", "1a", 0, 0, 0], ["Ge", "2d", "1/3", "2/3", 0.5]], "relaxed_in": "r²SCAN", "starting_structure": "a calculated one from the Materials Project"}, "values": {"electron_phonon_coupling_lambda": null, "superconducting_temperature_K": null}, "ground_state": {"method": "r²SCAN", "program": "dft", "energy_above_hull_meV_per_atom": 13, "magnetic_order": "ferromagnetic"}, "notes_on_the_results": {"notes": ["No value is given. The ground state has moments, which a run in PBEsol didn't keep, and this calculation is of the crystal without them.", "The run's numbers follow all the same. They may be far off.", "The DFT code relaxed the crystal again in r²SCAN, where its volume is 6.1% smaller and its cell's proportions change by 12%. Linear response gave its harmonic phonons and their coupling to the electrons, on a mesh that stands for a supercell 13 Å wide. The electrons' smearing of 0.4 eV, with which the phonons were calculated, can hide a weak charge-density wave. For the sums over the Fermi surface, the phonons and their coupling were interpolated onto a much denser mesh.", "Coupling: λ = 0.29, with 0.49 states per eV per atom at r²SCAN's Fermi level. The density of states is averaged over much less than 0.1 eV, and a mean over that range differs from it. The phonons that couple have a logarithmic mean of 18.1 meV and a root mean square of 22.1 meV, so λ⟨ω²⟩ = 142 meV². That product goes inversely as the mass of the atoms that move, so it weighs light atoms most, and compares the strength of scattering only between crystals of like masses. The highest phonon is 46.8 meV.", "Phonons under 18.6 meV give half of λ. By wavevector, the 27% of the zone that couples most strongly gives half. The three lowest of the 27 branches give 30%. By the atoms that move, Nb gives 0.13, Cr gives 0.08 and Ge gives 0.09.", "Transition: the isotropic Eliashberg equations give none down to 0.1 K with an assumed repulsion of μ* = 0.13, or even 0.10.", "The coupling makes the electrons 1 + λ = 1.29 times as heavy, and with that their heat capacity over the temperature is γ = 4.43 mJ/(mol K²) per formula unit. The bands alone give a plasma energy of E = 2.0 eV and a Fermi speed of v = 0.21 × 10⁶ m/s, in the mean over directions. With no isotropic transition, no gap, penetration depth or coherence length is given.", "With an eighth of the points on the mesh for the Fermi surface, λ comes out 3% lower. The density of states on the mesh for the Fermi surface is 5% below the converged one, so λ is probably about as much too low. The figure that is given for the states at the Fermi level is the converged one, and not the mesh's. The phonons' own mesh wasn't refined.", "The remaining notes are on the crystal's structure and ground state.", "Learned potentials relaxed some other structures of this formula and put them higher, and DFT didn't calculate them, so one may still be lower."]}, "run_times": {"this_property": ["r²SCAN single point, 2 runs (9 atoms): 5 s (96 k-points) and 20 s (960 k-points) on 4 vCPUs (AMD EPYC).", "r²SCAN relaxation, 2 runs (9 atoms): 12 s (396 k-points, 2 steps) and 25 s (360 k-points, 8 steps) on 4 vCPUs (AMD EPYC).", "r²SCAN DFPT electron–phonon coupling with its ground state, Boltzmann resistivity and Eliashberg equations (9 atoms, 128 k-points, 16-point q-mesh, 3,456-point fine k- and q-mesh): 12 min on 60 vCPUs (Intel Xeon).", "Together these used 12 vCPU-hours."]}}